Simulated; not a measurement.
{"fragment": "TiCl4", "formula": "TiCl4", "covered_by": "CH3*, 10 in the cell, or 7.1 a nm²", "face": "Al₃Ti(110)", "about": "Part of a network of reactions for the thermal atomic layer deposition of Al3Ti on itself. The slab was cut from the crystal at rev-vdW-DF2's lattice (a = 3.833, c = 8.610 Å), and is 8.1 Å thick, with its lowest 57% of atoms held and Al outermost. In rev-vdW-DF2 it had the lowest surface energy of 23 endings of 9 low-index faces that aren't polar, each in its smallest cell, at chemical potentials midway between those of the film's equilibria with its two neighbouring solids. In rev-vdW-DF2's tests of this slab with Cl, CO and an adatom, a finer k-mesh than the energies' moved an energy of adsorption by up to 0.03 eV (1.9%), a wider cell (where the site was the same) by 0.007 eV (0.5%), and more held layers by 0.07 eV (4.5%), where the percentages are of those energies' mean size.", "method": "Plane-wave PAW DFT in our DFT code. rev-vdW-DF2 made the structures and vibrations, from starts that learned potentials proposed, and r²SCAN+rVV10, optB88-vdW and RPBE are single points on those structures. optB88-vdW is close kin to rev-vdW-DF2, so their agreement shows little. RPBE has no dispersion, so it binds large fragments too weakly, to the slab and to each other. A star marks what is adsorbed. Energies are electronic, with no zero-point energy unless they say so. PET-MAD ran with D3 dispersion. The slab is Al66Ti18, with its lowest 48 atoms held, in a cell of 1.40 nm² by 30 Å, with a dipole correction. Its k-mesh is 2×2 shifted for structures and 3×3 shifted for energies, which are extrapolated from a Gaussian smearing of 0.2 eV. Each energy had a search for lower electronic states. rev-vdW-DF2's also tested for a magnet, and the other methods have spin only where it found one. In a bond or a structure the slab's atoms are marked (s) and the layer's (l), and z is from the slab's highest atom under the layer alone. Atoms count as bonded within 1.22 times the sum of their covalent radii plus 0.1 Å, and hollows of different stacking aren't told apart. Wavenumbers are with the slab held still, so by the reduced mass the stretch of a bond to one of its atoms is too low, by up to about half where that atom is much the lighter. The layer is held still too, so the stretch of a heavy atom's bond to one of its light atoms can be several times too low. The layer's copies are spectators, and whatever the equation names is added to them. Every structure has that same count, which stay whole on the slab but are arranged anew, and its energy is taken against the layer alone, as its own search arranged it, which needn't be the lowest way. What is added can squeeze the spectators into the rest of a small cell, which can cost more than on a wide face at this coverage. Only a metal atom that is added, bare or in a complex, may bond to spectators, and not if one of its ligands is their like. Any other bond to one counts as another species, and so as another step. Whether such a layer would form, or last at a process's temperature, isn't tested here.", "the_layer_alone_in_rev-vdW-DF2": {"copies_by_their_bonds": {"C to 1 Al": 10}}, "known_errors": ["Against 9 binding energies of H, O and small molecules on Ru, Rh and Ir, derived from measurements, the mean absolute error was 0.33 eV (29% of the mean size) in rev-vdW-DF2, 0.49 (43%) in r²SCAN+rVV10, 0.33 (29%) in optB88-vdW and 0.29 (25%) in RPBE. In rev-vdW-DF2, all of them were too strong. RPBE's error is mostly that of NH₃ and two alkanes, which it binds too weakly or not at all. In rev-vdW-DF2, 7 differences between them of over 0.2 eV (0.61 on average) were 25% off, and 100% had the right sign. So rev-vdW-DF2 missed our pass mark (0.2 eV and 25%, with differences under 50% off and 85% right in sign). Trends between faces are barely tested. No measured case had a halogen, a precursor or a large ligand, or was on Mo or a compound.", "In all 26 whole reactions that were checked against tabulated enthalpies (of metal halides, carbonyls and RuO₄), all four methods put the way from the gaseous precursor to the film too far uphill, by a mean 1.6 to 1.9 eV a molecule (47% to 57% of the mean size). Their spread doesn't show this error, and how it's shared among the steps is unknown.", "That check is of clean faces. Among spectators only two values were checked, water's binding among O on Ru and CO's barrier to burning among O on Rh (with 0.44 of a layer, against the measured 0.5), and the mean absolute error was 0.18 eV (20% of the mean size) in rev-vdW-DF2, 0.33 (37%) in r²SCAN+rVV10, 0.18 (21%) in optB88-vdW and 0.27 (30%) in RPBE. These are too few for a pass.", "A lower arrangement may exist. A fragment that is no step's reactant has seldom had such a start.", "Of 161 random states and tops on covered faces, a search twice as long from another seed found one lower by over 0.1 eV for 29 (18%), by 1.12 eV at most, and only a higher one for 25. It found one for 1 of the 2 that had none.", "In 14 random cases with no spin in the narrower cells, VASP's r²SCAN+rVV10 gave the saddles' heights over their two ends within 0.008 eV of this program's on average (1.0% of their mean size), and 0.04 eV at worst."], "search": "The learned potential PET-MAD relaxed 56 starts, and then 48 changes to the lowest. The starts brought the free molecule down onto the layer or into a hole in it, or took its poses from the clean face, so a lower form may lie behind a barrier. Some were set aside, as one of the slab's atoms left its site (6 starts). Another learned potential relaxed the lowest again. DFT relaxed 6 of the proposed structures.", "reaction": "TiCl4(g) → TiCl4*", "its_energy_eV": {"covered": {"rev-vdW-DF2": -0.34, "r²SCAN+rVV10": -0.36, "optB88-vdW": -0.48, "RPBE": 0.15, "range": "0.63 eV, 189% of their mean size (0.14 eV without RPBE)", "signs": "differ, but only by RPBE's"}, "clean": {"rev-vdW-DF2": -2.34, "r²SCAN+rVV10": -2.47, "optB88-vdW": -2.37, "RPBE": -1.07}}, "rise_from_the_clean_face_eV": {"rev-vdW-DF2": 2.0, "r²SCAN+rVV10": 2.11, "optB88-vdW": 1.89, "RPBE": 1.22, "range": "0.89 eV, 49% of their mean size (0.22 eV without RPBE)", "signs": "agree"}, "entrance": {"about": "A rough estimate of what it costs to get through the layer. PET-MAD pressed the molecule through the layer onto the slab and lifted it off in several ways, and DFT relaxed only the highest point of the lowest one or two, with the height of its centre held and springs that keep its bonds from stretching far, which can raise it. A point whose layer then moved by over 0.8 Å is passed over, so the easiest way in may be lower. It lay 2.5 Å from the slab. That is no saddle, it includes any rearranging of the layer, and the factor has no entropy.", "above_the_free_molecule_eV": {"r²SCAN+rVV10": 0.44, "optB88-vdW": 0.54, "RPBE": 2.64, "signs": "agree"}, "°C": [200, 300, 400], "log10_Boltzmann_factor": {"rev-vdW-DF2": [-6.4, -5.3, -4.5], "r²SCAN+rVV10": [-4.7, -3.8, -3.3], "optB88-vdW": [-5.8, -4.8, -4.1], "RPBE": [-28.2, -23.3, -19.8], "range": [23.5, 19.5, 16.5], "range_without_RPBE": [1.7, 1.5, 1.2]}}, "in_rev-vdW-DF2": {"bonded": "it lies clear of the slab", "bonded_on_the_clean_face": "Ti to 4 Al and 1 Ti; Cl to 1 Al (×4)", "bonds_to_the_slab_Å": "none, and the nearest contact is 5.10 Å", "own_bonds_Å": {"Ti1–Cl2": 2.19, "Ti1–Cl3": 2.18, "Ti1–Cl4": 2.19, "Ti1–Cl5": 2.19}, "bader_charge_e": "not given, as its basins were doubtful", "work_function_eV": {"the_layer_alone": 4.74, "with_it": 4.98}, "wavenumbers_cm-1": "13 16 17 31 33 34 108 110 124 129 129 349 471 478 483", "to_the_nearest_spectators_Å": ["Cl2–H(l) 3.03", "Cl2–H(l) 3.08", "Cl4–H(l) 3.13"], "structure_Å": "Ti1 0.00 0.00 5.63; Cl2 0.24 -1.95 4.66; Cl3 0.59 -0.18 7.72; Cl4 1.30 1.46 4.65; Cl5 -2.08 0.65 5.53; H(l) -1.25 -3.43 2.47; H(l) 1.15 -3.99 2.53; H(l) 2.72 1.63 1.86"}, "notes": ["TiCl4* is bound differently on the clean face (Ti to 4 Al and 1 Ti; Cl to 1 Al (×4)), so the two faces' values are of unlike states."], "doubts": ["Some of these results are doubtful; see the notes after them."], "notes_on_the_results": {"doubts": ["The layer itself may not last. In rev-vdW-DF2 a structure of it in which one of the slab's atoms left its site lay 0.38 eV lower, and was set aside."]}, "run_times": ["a search for a fragment's layers with the learned potential PET-MAD (172 atoms): 10,396 s on 16 vCPUs (AMD EPYC).", "anneals by molecular dynamics, and relaxations with a learned potential, and not DFT (124 atoms): 43 s on one shared H100.", "relaxations with a learned potential, and not DFT, 2 runs (124 to 129 atoms): 2 s each on one shared H100.", "rev-vdW-DF2 relaxation of a slab in our DFT code, 10 runs (124 to 129 atoms): 133 to 715 s each on 16 vCPUs (AMD EPYC, Intel Xeon).", "rev-vdW-DF2 single point on a slab in our DFT code, with a search for lower electronic states, 5 runs (124 to 129 atoms): 26 to 340 s each on 16 vCPUs (AMD EPYC, Intel Xeon).", "a search for a fragment's poses with the learned potential PET-MAD (89 atoms): 658 s on 16 vCPUs (AMD EPYC).", "a search for a fragment's poses among spectators with the learned potential PET-MAD (129 atoms): 1,095 s on 16 vCPUs (AMD EPYC).", "r²SCAN+rVV10 single point on a slab in our DFT code, with a search for lower electronic states, 3 runs (124 to 129 atoms): 114 to 554 s each on 16 vCPUs (AMD EPYC, Intel Xeon).", "optB88-vdW single point on a slab in our DFT code, with a search for lower electronic states, 3 runs (124 to 129 atoms): 45 to 95 s each on 16 vCPUs (AMD EPYC, Intel Xeon).", "RPBE single point on a slab in our DFT code, with a search for lower electronic states, 3 runs (124 to 129 atoms): 34 to 67 s each on 16 vCPUs (AMD EPYC).", "rev-vdW-DF2 force constants of an adsorbate by finite differences in our DFT code (129 atoms): 432 s on 16 vCPUs (AMD EPYC).", "rev-vdW-DF2 relaxation with a molecule's height held in our DFT code, with the learned potential PET-MAD choosing the steps, 2 runs (129 atoms): 108 to 390 s each on 16 vCPUs (AMD EPYC, Intel Xeon).", "rev-vdW-DF2 single point on a slab in our DFT code, with a search for lower electronic states (129 atoms): 117 s on 32 vCPUs (AMD EPYC).", "r²SCAN+rVV10 single point on a slab in our DFT code, with a search for lower electronic states (129 atoms): 610 s on 32 vCPUs (AMD EPYC).", "optB88-vdW single point on a slab in our DFT code, with a search for lower electronic states (129 atoms): 120 s on 32 vCPUs (AMD EPYC).", "RPBE single point on a slab in our DFT code, with a search for lower electronic states (129 atoms): 116 s on 32 vCPUs (AMD EPYC)."]}